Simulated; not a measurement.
{"material": "amorphous In₂O₃ on 4H-SiC", "family": "amorphous insulators on GaN and silicon carbide", "design": {"channel": "4H-SiC", "host": "In", "guest": null, "share": 0.4, "nitrogen": 0}, "what": "one periodic stack of amorphous In₂O₃ and 4H-SiC(0001), with two interfaces", "formula": "In44C120H24O78Si120", "method": "Quenched from the melt with the learned potential PET-MAD, and partly relaxed in r²SCAN with the channel's inner planes held. The barriers use this stack's line-up, HSE06 edges for the channel, and dielectric-dependent PBE0 edges for the vibrating glass. The channel is two mirrored halves, whose backs are capped with hydrogen and face each other across a gap.", "check_against_measurements": {"summary": "Barriers for holes were compared with 18 photoemission values from three groups, mostly of simple oxides on GaN. A change of insulator within one group's values was 0.63 eV off, against 1.03 eV for predicting no change, but among the metal oxides alone it was hardly better than predicting no change. Barriers for electrons failed the same check (1.6 eV off, no better than no change), and oxynitrides, the interface's own dipole and the other properties are unchecked.", "properties": {"barrier for holes": {"bar": "missed, with an error in a change of 0.63 eV, where 0.5 was allowed and predicting no change gives 1.03", "least_change_taken_as_resolved": "0.65 eV"}}, "failed": {"barrier for electrons": "an error in a change of 1.63 eV, against a bar of 0.50 and 1.60 for predicting no change"}}, "caveats": ["The hybrid's gaps of these glasses can miss those of real films by about 2 eV either way. Silica's is 9.9 eV against a measured 8.9 (Afanas'ev and Stesmans, 2000), and MgO's barriers on GaN are 2.3 eV for holes and 0.1 for electrons, against a measured 1.2 and 2.8 (Supardan and colleagues, 2019)."], "caution": "Some of these results are doubtful; see the notes after them.", "quench_ps": 13.8, "barriers_ev": {"electrons": -2.768, "holes": 1.983}, "r2scan_gap_at_one_k_point_ev": 0.663, "largest_force_left_ev_angstrom": 0.208, "structure_from_learned_potential": {"lattice_angstrom": [[9.228, 5.328, 0.0], [-9.228, 5.328, 0.0], [0.0, 0.0, 46.59]], "sites_fractional": [["Si", 0.9965, 0.5, 0.5895], ["Si", 0.1638, 0.8345, 0.5887], ["Si", 0.9977, 0.9996, 0.5889], ["Si", 0.1682, 0.3371, 0.5897], ["Si", 0.3281, 0.6646, 0.5875], ["Si", 0.3337, 0.1701, 0.5896], ["Si", 0.5037, 0.504, 0.5864], ["Si", 0.6647, 0.8349, 0.5883], ["Si", 0.4966, 0.9988, 0.5879], ["Si", 0.6631, 0.3314, 0.5875], ["Si", 0.8313, 0.6677, 0.5871], ["Si", 0.8333, 0.1679, 0.5887], ["C", 0.1616, 0.6668, 0.5748], ["C", 0.3316, 0.0019, 0.5753], ["C", 0.1659, 0.1682, 0.5761], ["C", 0.3325, 0.4996, 0.5742], ["C", 0.4974, 0.8333, 0.5745], ["C", 0.4983, 0.3324, 0.5741], ["C", 0.6682, 0.6716, 0.5736], ["C", 0.8328, 0.0019, 0.575], ["C", 0.6656, 0.1653, 0.5749], ["C", 0.8305, 0.4991, 0.5747], ["C", 0.9989, 0.8348, 0.5745], ["C", 0.0003, 0.3347, 0.5757], ["Si", 0.1653, 0.6666, 0.5345], ["Si", 0.3329, 0.0004, 0.5346], ["Si", 0.1667, 0.1671, 0.535], ["Si", 0.3327, 0.4995, 0.5342], ["Si", 0.4996, 0.8333, 0.5343], ["Si", 0.4993, 0.3326, 0.5341], ["Si", 0.667, 0.6679, 0.5338], ["Si", 0.8333, 0.0004, 0.5345], ["Si", 0.6665, 0.1662, 0.5343], ["Si", 0.833, 0.4998, 0.5343], ["Si", 0.9999, 0.8337, 0.5343], ["Si", 0.0004, 0.3337, 0.5348], ["C", 0.1667, 0.5, 0.5208], ["C", 0.3333, 0.8333, 0.5208], ["C", 0.1667, 1.0, 0.5208], ["C", 0.3333, 0.3333, 0.5208], ["C", 0.5, 0.6667, 0.5208], ["C", 0.5, 0.1667, 0.5208], ["C", 0.6667, 0.5, 0.5208], ["C", 0.8333, 0.8333, 0.5208], ["C", 0.6667, 1.0, 0.5208], ["C", 0.8333, 0.3333, 0.5208], ["C", 0.0, 0.6667, 0.5208], ["C", 0.0, 0.1667, 0.5208], ["Si", 0.1667, 0.5, 0.4801], ["Si", 0.3333, 0.8333, 0.4801], ["Si", 0.1667, 1.0, 0.4801], ["Si", 0.3333, 0.3333, 0.4801], ["Si", 0.5, 0.6667, 0.4801], ["Si", 0.5, 0.1667, 0.4801], ["Si", 0.6667, 0.5, 0.4801], ["Si", 0.8333, 0.8333, 0.4801], ["Si", 0.6667, 1.0, 0.4801], ["Si", 0.8333, 0.3333, 0.4801], ["Si", 0.0, 0.6667, 0.4801], ["Si", 0.0, 0.1667, 0.4801], ["C", 0.1667, 0.6667, 0.4666], ["C", 0.3333, 0.0, 0.4666], ["C", 0.1667, 0.1667, 0.4666], ["C", 0.3333, 0.5, 0.4666], ["C", 0.5, 0.8333, 0.4666], ["C", 0.5, 0.3333, 0.4666], ["C", 0.6667, 0.6667, 0.4666], ["C", 0.8333, 0.0, 0.4666], ["C", 0.6667, 0.1667, 0.4666], ["C", 0.8333, 0.5, 0.4666], ["C", 0.0, 0.8333, 0.4666], ["C", 0.0, 0.3333, 0.4666], ["Si", 0.1667, 0.6667, 0.4261], ["Si", 0.3333, 0.0, 0.4261], ["Si", 0.1667, 0.1667, 0.4261], ["Si", 0.3333, 0.5, 0.4261], ["Si", 0.5, 0.8333, 0.4261], ["Si", 0.5, 0.3333, 0.4261], ["Si", 0.6667, 0.6667, 0.4261], ["Si", 0.8333, 0.0, 0.4261], ["Si", 0.6667, 0.1667, 0.4261], ["Si", 0.8333, 0.5, 0.4261], ["Si", 0.0, 0.8333, 0.4261], ["Si", 0.0, 0.3333, 0.4261], ["C", 1.0, 0.5, 0.4127], ["C", 0.1667, 0.8333, 0.4127], ["C", 0.0, 0.0, 0.4127], ["C", 0.1667, 0.3333, 0.4127], ["C", 0.3333, 0.6667, 0.4127], ["C", 0.3333, 0.1667, 0.4127], ["C", 0.5, 0.5, 0.4127], ["C", 0.6667, 0.8333, 0.4127], ["C", 0.5, 1.0, 0.4127], ["C", 0.6667, 0.3333, 0.4127], ["C", 0.8333, 0.6667, 0.4127], ["C", 0.8333, 0.1667, 0.4127], ["Si", 1.0, 0.5, 0.372], ["Si", 0.1667, 0.8333, 0.372], ["Si", 0.0, 0.0, 0.372], ["Si", 0.1667, 0.3333, 0.372], ["Si", 0.3333, 0.6667, 0.372], ["Si", 0.3333, 0.1667, 0.372], ["Si", 0.5, 0.5, 0.372], ["Si", 0.6667, 0.8333, 0.372], ["Si", 0.5, 1.0, 0.372], ["Si", 0.6667, 0.3333, 0.372], ["Si", 0.8333, 0.6667, 0.372], ["Si", 0.8333, 0.1667, 0.372], ["C", 0.1667, 0.6667, 0.3585], ["C", 0.3333, 0.0, 0.3585], ["C", 0.1667, 0.1667, 0.3585], ["C", 0.3333, 0.5, 0.3585], ["C", 0.5, 0.8333, 0.3585], ["C", 0.5, 0.3333, 0.3585], ["C", 0.6667, 0.6667, 0.3585], ["C", 0.8333, 0.0, 0.3585], ["C", 0.6667, 0.1667, 0.3585], ["C", 0.8333, 0.5, 0.3585], ["C", 0.0, 0.8333, 0.3585], ["C", 0.0, 0.3333, 0.3585], ["H", 0.1667, 0.6667, 0.3355], ["H", 0.3333, 0.0, 0.3355], ["H", 0.1667, 0.1667, 0.3355], ["H", 0.3333, 0.5, 0.3355], ["H", 0.5, 0.8333, 0.3355], ["H", 0.5, 0.3333, 0.3355], ["H", 0.6667, 0.6667, 0.3355], ["H", 0.8333, 0.0, 0.3355], ["H", 0.6667, 0.1667, 0.3355], ["H", 0.8333, 0.5, 0.3355], ["H", 0.0, 0.8333, 0.3355], ["H", 0.0, 0.3333, 0.3355], ["Si", 0.0023, 0.5031, 0.9983], ["Si", 0.1688, 0.84, 0.9972], ["Si", 0.0025, 0.0065, 0.0027], ["Si", 0.1698, 0.3386, 0.0004], ["Si", 0.3371, 0.6692, 0.9988], ["Si", 0.3362, 0.171, 0.9995], ["Si", 0.502, 0.5016, 0.0026], ["Si", 0.6713, 0.8373, 0.0003], ["Si", 0.5018, 0.0028, 0.9971], ["Si", 0.6647, 0.3347, 0.9994], ["Si", 0.8379, 0.6726, 0.0004], ["Si", 0.8352, 0.1687, 0.9982], ["C", 0.1685, 0.671, 0.0116], ["C", 0.3356, 0.0026, 0.0121], ["C", 0.1712, 0.1728, 0.0141], ["C", 0.3348, 0.5036, 0.0143], ["C", 0.5023, 0.837, 0.0125], ["C", 0.501, 0.3341, 0.0145], ["C", 0.6705, 0.6705, 0.0141], ["C", 0.834, 0.0045, 0.0143], ["C", 0.6679, 0.1684, 0.012], ["C", 0.835, 0.5024, 0.0125], ["C", 0.0036, 0.8376, 0.0137], ["C", 0.0004, 0.3362, 0.0127], ["Si", 0.167, 0.6677, 0.0529], ["Si", 0.3338, 0.0, 0.0531], ["Si", 0.168, 0.1682, 0.0542], ["Si", 0.3331, 0.5007, 0.0542], ["Si", 0.5002, 0.8343, 0.0533], ["Si", 0.5, 0.3328, 0.0544], ["Si", 0.6676, 0.6677, 0.0543], ["Si", 0.8329, 0.001, 0.0542], ["Si", 0.6667, 0.1665, 0.0531], ["Si", 0.8338, 0.5001, 0.0535], ["Si", 0.001, 0.8337, 0.054], ["Si", 0.9996, 0.3337, 0.0535], ["C", 0.1667, 0.5, 0.0674], ["C", 0.3333, 0.8333, 0.0674], ["C", 0.1667, 1.0, 0.0674], ["C", 0.3333, 0.3333, 0.0674], ["C", 0.5, 0.6667, 0.0674], ["C", 0.5, 0.1667, 0.0674], ["C", 0.6667, 0.5, 0.0674], ["C", 0.8333, 0.8333, 0.0674], ["C", 0.6667, 1.0, 0.0674], ["C", 0.8333, 0.3333, 0.0674], ["C", 0.0, 0.6667, 0.0674], ["C", 0.0, 0.1667, 0.0674], ["Si", 0.1667, 0.5, 0.1081], ["Si", 0.3333, 0.8333, 0.1081], ["Si", 0.1667, 1.0, 0.1081], ["Si", 0.3333, 0.3333, 0.1081], ["Si", 0.5, 0.6667, 0.1081], ["Si", 0.5, 0.1667, 0.1081], ["Si", 0.6667, 0.5, 0.1081], ["Si", 0.8333, 0.8333, 0.1081], ["Si", 0.6667, 1.0, 0.1081], ["Si", 0.8333, 0.3333, 0.1081], ["Si", 0.0, 0.6667, 0.1081], ["Si", 0.0, 0.1667, 0.1081], ["C", 0.1667, 0.6667, 0.1216], ["C", 0.3333, 0.0, 0.1216], ["C", 0.1667, 0.1667, 0.1216], ["C", 0.3333, 0.5, 0.1216], ["C", 0.5, 0.8333, 0.1216], ["C", 0.5, 0.3333, 0.1216], ["C", 0.6667, 0.6667, 0.1216], ["C", 0.8333, 0.0, 0.1216], ["C", 0.6667, 0.1667, 0.1216], ["C", 0.8333, 0.5, 0.1216], ["C", 0.0, 0.8333, 0.1216], ["C", 0.0, 0.3333, 0.1216], ["Si", 0.1667, 0.6667, 0.1621], ["Si", 0.3333, 0.0, 0.1621], ["Si", 0.1667, 0.1667, 0.1621], ["Si", 0.3333, 0.5, 0.1621], ["Si", 0.5, 0.8333, 0.1621], ["Si", 0.5, 0.3333, 0.1621], ["Si", 0.6667, 0.6667, 0.1621], ["Si", 0.8333, 0.0, 0.1621], ["Si", 0.6667, 0.1667, 0.1621], ["Si", 0.8333, 0.5, 0.1621], ["Si", 0.0, 0.8333, 0.1621], ["Si", 0.0, 0.3333, 0.1621], ["C", 1.0, 0.5, 0.1755], ["C", 0.1667, 0.8333, 0.1755], ["C", 0.0, 0.0, 0.1755], ["C", 0.1667, 0.3333, 0.1755], ["C", 0.3333, 0.6667, 0.1755], ["C", 0.3333, 0.1667, 0.1755], ["C", 0.5, 0.5, 0.1755], ["C", 0.6667, 0.8333, 0.1755], ["C", 0.5, 1.0, 0.1755], ["C", 0.6667, 0.3333, 0.1755], ["C", 0.8333, 0.6667, 0.1755], ["C", 0.8333, 0.1667, 0.1755], ["Si", 1.0, 0.5, 0.2162], ["Si", 0.1667, 0.8333, 0.2162], ["Si", 0.0, 0.0, 0.2162], ["Si", 0.1667, 0.3333, 0.2162], ["Si", 0.3333, 0.6667, 0.2162], ["Si", 0.3333, 0.1667, 0.2162], ["Si", 0.5, 0.5, 0.2162], ["Si", 0.6667, 0.8333, 0.2162], ["Si", 0.5, 1.0, 0.2162], ["Si", 0.6667, 0.3333, 0.2162], ["Si", 0.8333, 0.6667, 0.2162], ["Si", 0.8333, 0.1667, 0.2162], ["C", 0.1667, 0.6667, 0.2297], ["C", 0.3333, 0.0, 0.2297], ["C", 0.1667, 0.1667, 0.2297], ["C", 0.3333, 0.5, 0.2297], ["C", 0.5, 0.8333, 0.2297], ["C", 0.5, 0.3333, 0.2297], ["C", 0.6667, 0.6667, 0.2297], ["C", 0.8333, 0.0, 0.2297], ["C", 0.6667, 0.1667, 0.2297], ["C", 0.8333, 0.5, 0.2297], ["C", 0.0, 0.8333, 0.2297], ["C", 0.0, 0.3333, 0.2297], ["H", 0.1667, 0.6667, 0.2527], ["H", 0.3333, 0.0, 0.2527], ["H", 0.1667, 0.1667, 0.2527], ["H", 0.3333, 0.5, 0.2527], ["H", 0.5, 0.8333, 0.2527], ["H", 0.5, 0.3333, 0.2527], ["H", 0.6667, 0.6667, 0.2527], ["H", 0.8333, 0.0, 0.2527], ["H", 0.6667, 0.1667, 0.2527], ["H", 0.8333, 0.5, 0.2527], ["H", 0.0, 0.8333, 0.2527], ["H", 0.0, 0.3333, 0.2527], ["In", 0.0376, 0.0336, 0.8799], ["O", 0.8254, 0.836, 0.677], ["O", 0.8232, 0.3365, 0.6729], ["In", 0.0742, 0.4501, 0.7678], ["In", 0.2885, 0.3072, 0.7734], ["In", 0.9595, 0.2272, 0.8258], ["In", 0.6499, 0.233, 0.8797], ["O", 0.7803, 0.0952, 0.798], ["O", 0.9499, 0.7799, 0.8968], ["O", 0.5431, 0.1873, 0.84], ["In", 0.6494, 0.3354, 0.7754], ["O", 0.8819, 0.9955, 0.9148], ["O", 0.0799, 0.3376, 0.9053], ["O", 0.3324, 0.9211, 0.894], ["In", 0.789, 0.4947, 0.6498], ["O", 0.166, 0.8554, 0.9618], ["O", 0.2317, 0.2282, 0.8636], ["In", 0.9084, 0.7759, 0.7502], ["O", 0.997, 0.1766, 0.6771], ["O", 0.5083, 0.699, 0.7974], ["In", 0.2955, 0.0083, 0.7647], ["In", 0.1112, 0.11, 0.7046], ["O", 0.9872, 0.9898, 0.624], ["In", 0.0371, 0.1783, 0.9373], ["O", 0.6552, 0.3379, 0.9645], ["O", 0.8655, 0.4372, 0.7869], ["In", 0.6847, 0.9987, 0.9342], ["In", 0.8195, 0.4966, 0.9411], ["O", 0.1435, 0.4353, 0.8423], ["O", 0.0045, 0.0173, 0.9683], ["In", 0.5842, 0.0478, 0.814], ["O", 0.4387, 0.5887, 0.6695], ["O", 0.3048, 0.1811, 0.7383], ["In", 0.19, 0.5214, 0.9356], ["O", 0.49, 0.9977, 0.6236], ["In", 0.8766, 0.4411, 0.7131], ["O", 0.367, 0.4698, 0.9183], ["O", 0.1696, 0.3452, 0.9652], ["O", 0.9387, 0.3116, 0.7366], ["O", 0.991, 0.6421, 0.7351], ["O", 0.15, 0.616, 0.8994], ["In", 0.4741, 0.8512, 0.8785], ["In", 0.1329, 0.783, 0.8782], ["O", 0.3138, 0.6567, 0.6215], ["O", 0.6154, 0.5069, 0.8506], ["O", 0.6508, 0.0535, 0.8928], ["O", 0.8327, 0.2758, 0.8517], ["In", 0.6187, 0.5993, 0.8132], ["O", 0.1408, 0.9405, 0.8488], ["O", 0.0013, 0.5035, 0.9623], ["O", 0.638, 0.9742, 0.6724], ["O", 0.3096, 0.8884, 0.7314], ["O", 0.5061, 0.4986, 0.9682], ["In", 0.9813, 0.6381, 0.8062], ["In", 0.289, 0.4333, 0.8764], ["O", 0.6942, 0.682, 0.7375], ["In", 0.2964, 0.5117, 0.7064], ["O", 0.1575, 0.055, 0.9179], ["O", 0.3435, 0.1776, 0.9645], ["O", 0.9811, 0.4897, 0.6244], ["In", 0.5024, 0.9461, 0.7092], ["In", 0.3369, 0.1409, 0.8429], ["In", 0.3203, 0.0029, 0.652], ["O", 0.8173, 0.4326, 0.8987], ["O", 0.17, 0.633, 0.7931], ["In", 0.4706, 0.782, 0.6492], ["O", 0.1756, 0.3446, 0.6254], ["In", 0.5524, 0.6568, 0.9378], ["O", 0.5259, 0.5125, 0.6203], ["In", 0.3199, 0.6502, 0.823], ["In", 0.6553, 0.1601, 0.6513], ["O", 0.9372, 0.0301, 0.8406], ["In", 0.3435, 0.0205, 0.9334], ["In", 0.8344, 0.0038, 0.6529], ["O", 0.0689, 0.2594, 0.7854], ["O", 0.3356, 0.8336, 0.6745], ["In", 0.9832, 0.8227, 0.6515], ["O", 0.6578, 0.3201, 0.6228], ["O", 0.2472, 0.1269, 0.8001], ["O", 0.1174, 0.5176, 0.6917], ["O", 0.1489, 0.9594, 0.6818], ["O", 0.5041, 0.0052, 0.9616], ["O", 0.3445, 0.6626, 0.9641], ["O", 0.4711, 0.723, 0.7153], ["In", 0.8604, 0.1095, 0.7558], ["O", 0.4835, 0.2122, 0.9076], ["O", 0.6101, 0.4635, 0.6775], ["In", 0.4673, 0.3508, 0.9347], ["O", 0.8522, 0.6812, 0.9649], ["O", 0.9488, 0.6447, 0.6774], ["O", 0.4911, 0.1314, 0.682], ["O", 0.4183, 0.874, 0.8349], ["O", 0.835, 0.7297, 0.7985], ["O", 0.6822, 0.838, 0.9654], ["In", 0.64, 0.6661, 0.6931], ["In", 0.0295, 0.3699, 0.6551], ["O", 0.2806, 0.4763, 0.7508], ["O", 0.4229, 0.6417, 0.8599], ["O", 0.8332, 0.1695, 0.6246], ["O", 0.5127, 0.4169, 0.7861], ["O", 0.5093, 0.113, 0.7791], ["O", 0.834, 0.6669, 0.6221], ["O", 0.6675, 0.3513, 0.7313], ["O", 0.9731, 0.6195, 0.8508], ["O", 0.529, 0.8013, 0.9163], ["O", 0.6485, 0.9701, 0.7429], ["In", 0.0286, 0.9543, 0.8118], ["O", 0.8403, 0.1632, 0.9626], ["In", 0.3751, 0.3835, 0.6482], ["In", 0.5557, 0.7513, 0.7554], ["In", 0.9819, 0.8669, 0.9385], ["O", 0.3391, 0.1791, 0.6254], ["O", 0.0893, 0.8502, 0.7805], ["In", 0.7755, 0.5953, 0.8791], ["In", 0.4843, 0.2908, 0.7072], ["In", 0.9966, 0.4411, 0.8748], ["O", 0.9747, 0.0019, 0.7408], ["In", 0.1493, 0.7442, 0.7011], ["O", 0.3019, 0.3135, 0.6906], ["O", 0.6666, 0.5544, 0.9196], ["O", 0.1603, 0.8473, 0.6238], ["O", 0.6625, 0.8442, 0.6233]]}, "structure_after_r2scan": {"lattice_angstrom": [[9.228, 5.328, 0.0], [-9.228, 5.328, 0.0], [0.0, 0.0, 46.59]], "sites_fractional": [["Si", 0.9948, 0.4983, 0.5893], ["Si", 0.1623, 0.8327, 0.5885], ["Si", 0.9958, 0.998, 0.5888], ["Si", 0.164, 0.3344, 0.5889], ["Si", 0.3268, 0.6621, 0.5879], ["Si", 0.3311, 0.1677, 0.5892], ["Si", 0.5023, 0.501, 0.5869], ["Si", 0.6629, 0.8327, 0.5883], ["Si", 0.4946, 0.9969, 0.5879], ["Si", 0.6608, 0.3297, 0.5876], ["Si", 0.8297, 0.6664, 0.5872], ["Si", 0.8309, 0.1661, 0.5886], ["C", 0.161, 0.6651, 0.5752], ["C", 0.3299, 0.0, 0.5754], ["C", 0.1637, 0.1663, 0.576], ["C", 0.3313, 0.4976, 0.5746], ["C", 0.4956, 0.8312, 0.5749], ["C", 0.4965, 0.3306, 0.5742], ["C", 0.6659, 0.669, 0.574], ["C", 0.8309, 0.0001, 0.5752], ["C", 0.6635, 0.1638, 0.5751], ["C", 0.8288, 0.4979, 0.575], ["C", 0.9973, 0.8331, 0.5747], ["C", 0.9974, 0.333, 0.5755], ["Si", 0.1652, 0.6663, 0.5345], ["Si", 0.3327, 0.0001, 0.5345], ["Si", 0.1664, 0.1667, 0.5347], ["Si", 0.3328, 0.4992, 0.5342], ["Si", 0.4992, 0.8329, 0.5343], ["Si", 0.4991, 0.3324, 0.534], ["Si", 0.6666, 0.6674, 0.5339], ["Si", 0.833, 0.0, 0.5344], ["Si", 0.6661, 0.1659, 0.5343], ["Si", 0.8326, 0.4996, 0.5343], ["Si", 0.9996, 0.8334, 0.5342], ["Si", 0.9998, 0.3334, 0.5346], ["C", 0.1667, 0.5, 0.5208], ["C", 0.3333, 0.8333, 0.5208], ["C", 0.1667, 1.0, 0.5208], ["C", 0.3333, 0.3333, 0.5208], ["C", 0.5, 0.6667, 0.5208], ["C", 0.5, 0.1667, 0.5208], ["C", 0.6667, 0.5, 0.5208], ["C", 0.8333, 0.8333, 0.5208], ["C", 0.6667, 1.0, 0.5208], ["C", 0.8333, 0.3333, 0.5208], ["C", 0.0, 0.6667, 0.5208], ["C", 0.0, 0.1667, 0.5208], ["Si", 0.1667, 0.5, 0.4801], ["Si", 0.3333, 0.8333, 0.4801], ["Si", 0.1667, 1.0, 0.4801], ["Si", 0.3333, 0.3333, 0.4801], ["Si", 0.5, 0.6667, 0.4801], ["Si", 0.5, 0.1667, 0.4801], ["Si", 0.6667, 0.5, 0.4801], ["Si", 0.8333, 0.8333, 0.4801], ["Si", 0.6667, 1.0, 0.4801], ["Si", 0.8333, 0.3333, 0.4801], ["Si", 0.0, 0.6667, 0.4801], ["Si", 0.0, 0.1667, 0.4801], ["C", 0.1667, 0.6667, 0.4666], ["C", 0.3333, 0.0, 0.4666], ["C", 0.1667, 0.1667, 0.4666], ["C", 0.3333, 0.5, 0.4666], ["C", 0.5, 0.8333, 0.4666], ["C", 0.5, 0.3333, 0.4666], ["C", 0.6667, 0.6667, 0.4666], ["C", 0.8333, 0.0, 0.4666], ["C", 0.6667, 0.1667, 0.4666], ["C", 0.8333, 0.5, 0.4666], ["C", 0.0, 0.8333, 0.4666], ["C", 0.0, 0.3333, 0.4666], ["Si", 0.1667, 0.6667, 0.4261], ["Si", 0.3333, 0.0, 0.4261], ["Si", 0.1667, 0.1667, 0.4261], ["Si", 0.3333, 0.5, 0.4261], ["Si", 0.5, 0.8333, 0.4261], ["Si", 0.5, 0.3333, 0.4261], ["Si", 0.6667, 0.6667, 0.4261], ["Si", 0.8333, 0.0, 0.4261], ["Si", 0.6667, 0.1667, 0.4261], ["Si", 0.8333, 0.5, 0.4261], ["Si", 0.0, 0.8333, 0.4261], ["Si", 0.0, 0.3333, 0.4261], ["C", 1.0, 0.5, 0.4127], ["C", 0.1667, 0.8333, 0.4127], ["C", 0.0, 0.0, 0.4127], ["C", 0.1667, 0.3333, 0.4127], ["C", 0.3333, 0.6667, 0.4127], ["C", 0.3333, 0.1667, 0.4127], ["C", 0.5, 0.5, 0.4127], ["C", 0.6667, 0.8333, 0.4127], ["C", 0.5, 1.0, 0.4127], ["C", 0.6667, 0.3333, 0.4127], ["C", 0.8333, 0.6667, 0.4127], ["C", 0.8333, 0.1667, 0.4127], ["Si", 1.0, 0.5, 0.372], ["Si", 0.1667, 0.8333, 0.372], ["Si", 0.0, 0.0, 0.372], ["Si", 0.1667, 0.3333, 0.372], ["Si", 0.3333, 0.6667, 0.372], ["Si", 0.3333, 0.1667, 0.372], ["Si", 0.5, 0.5, 0.372], ["Si", 0.6667, 0.8333, 0.372], ["Si", 0.5, 1.0, 0.372], ["Si", 0.6667, 0.3333, 0.372], ["Si", 0.8333, 0.6667, 0.372], ["Si", 0.8333, 0.1667, 0.372], ["C", 0.1667, 0.6667, 0.3585], ["C", 0.3333, 0.0, 0.3585], ["C", 0.1667, 0.1667, 0.3585], ["C", 0.3333, 0.5, 0.3585], ["C", 0.5, 0.8333, 0.3585], ["C", 0.5, 0.3333, 0.3585], ["C", 0.6667, 0.6667, 0.3585], ["C", 0.8333, 0.0, 0.3585], ["C", 0.6667, 0.1667, 0.3585], ["C", 0.8333, 0.5, 0.3585], ["C", 0.0, 0.8333, 0.3585], ["C", 0.0, 0.3333, 0.3585], ["H", 0.1667, 0.6667, 0.3355], ["H", 0.3333, 0.0, 0.3355], ["H", 0.1667, 0.1667, 0.3355], ["H", 0.3333, 0.5, 0.3355], ["H", 0.5, 0.8333, 0.3355], ["H", 0.5, 0.3333, 0.3355], ["H", 0.6667, 0.6667, 0.3355], ["H", 0.8333, 0.0, 0.3355], ["H", 0.6667, 0.1667, 0.3355], ["H", 0.8333, 0.5, 0.3355], ["H", 0.0, 0.8333, 0.3355], ["H", 0.0, 0.3333, 0.3355], ["Si", 0.005, 0.5008, 0.9985], ["Si", 0.1688, 0.8359, 0.9982], ["Si", 0.0044, 0.0039, 0.0023], ["Si", 0.1693, 0.3351, 0.0007], ["Si", 0.3406, 0.6685, 0.9994], ["Si", 0.3362, 0.1668, 0.9994], ["Si", 0.5016, 0.497, 0.0028], ["Si", 0.6709, 0.8336, 0.0006], ["Si", 0.5027, 0.9991, 0.9981], ["Si", 0.667, 0.3339, 0.9992], ["Si", 0.8363, 0.6696, 0.0008], ["Si", 0.8326, 0.1648, 0.999], ["C", 0.1705, 0.6683, 0.0118], ["C", 0.3361, 0.9996, 0.0123], ["C", 0.1718, 0.1702, 0.0139], ["C", 0.3349, 0.5007, 0.0141], ["C", 0.5041, 0.8354, 0.0131], ["C", 0.5014, 0.3305, 0.0143], ["C", 0.6689, 0.6669, 0.0142], ["C", 0.8353, 0.0016, 0.0139], ["C", 0.6677, 0.1667, 0.0122], ["C", 0.8369, 0.5008, 0.0123], ["C", 0.0032, 0.8351, 0.0137], ["C", 1.0, 0.3327, 0.0126], ["Si", 0.1673, 0.6671, 0.0532], ["Si", 0.334, 0.9997, 0.0533], ["Si", 0.1682, 0.1678, 0.0542], ["Si", 0.3331, 0.5001, 0.0543], ["Si", 0.5004, 0.8338, 0.0537], ["Si", 0.4999, 0.332, 0.0543], ["Si", 0.6672, 0.667, 0.0544], ["Si", 0.8332, 0.0004, 0.0542], ["Si", 0.6665, 0.1664, 0.0534], ["Si", 0.8341, 0.4999, 0.0535], ["Si", 0.0008, 0.8334, 0.0541], ["Si", 0.9994, 0.333, 0.0536], ["C", 0.1667, 0.5, 0.0674], ["C", 0.3333, 0.8333, 0.0674], ["C", 0.1667, 1.0, 0.0674], ["C", 0.3333, 0.3333, 0.0674], ["C", 0.5, 0.6667, 0.0674], ["C", 0.5, 0.1667, 0.0674], ["C", 0.6667, 0.5, 0.0674], ["C", 0.8333, 0.8333, 0.0674], ["C", 0.6667, 1.0, 0.0674], ["C", 0.8333, 0.3333, 0.0674], ["C", 0.0, 0.6667, 0.0674], ["C", 0.0, 0.1667, 0.0674], ["Si", 0.1667, 0.5, 0.1081], ["Si", 0.3333, 0.8333, 0.1081], ["Si", 0.1667, 1.0, 0.1081], ["Si", 0.3333, 0.3333, 0.1081], ["Si", 0.5, 0.6667, 0.1081], ["Si", 0.5, 0.1667, 0.1081], ["Si", 0.6667, 0.5, 0.1081], ["Si", 0.8333, 0.8333, 0.1081], ["Si", 0.6667, 1.0, 0.1081], ["Si", 0.8333, 0.3333, 0.1081], ["Si", 0.0, 0.6667, 0.1081], ["Si", 0.0, 0.1667, 0.1081], ["C", 0.1667, 0.6667, 0.1216], ["C", 0.3333, 0.0, 0.1216], ["C", 0.1667, 0.1667, 0.1216], ["C", 0.3333, 0.5, 0.1216], ["C", 0.5, 0.8333, 0.1216], ["C", 0.5, 0.3333, 0.1216], ["C", 0.6667, 0.6667, 0.1216], ["C", 0.8333, 0.0, 0.1216], ["C", 0.6667, 0.1667, 0.1216], ["C", 0.8333, 0.5, 0.1216], ["C", 0.0, 0.8333, 0.1216], ["C", 0.0, 0.3333, 0.1216], ["Si", 0.1667, 0.6667, 0.1621], ["Si", 0.3333, 0.0, 0.1621], ["Si", 0.1667, 0.1667, 0.1621], ["Si", 0.3333, 0.5, 0.1621], ["Si", 0.5, 0.8333, 0.1621], ["Si", 0.5, 0.3333, 0.1621], ["Si", 0.6667, 0.6667, 0.1621], ["Si", 0.8333, 0.0, 0.1621], ["Si", 0.6667, 0.1667, 0.1621], ["Si", 0.8333, 0.5, 0.1621], ["Si", 0.0, 0.8333, 0.1621], ["Si", 0.0, 0.3333, 0.1621], ["C", 1.0, 0.5, 0.1755], ["C", 0.1667, 0.8333, 0.1755], ["C", 0.0, 0.0, 0.1755], ["C", 0.1667, 0.3333, 0.1755], ["C", 0.3333, 0.6667, 0.1755], ["C", 0.3333, 0.1667, 0.1755], ["C", 0.5, 0.5, 0.1755], ["C", 0.6667, 0.8333, 0.1755], ["C", 0.5, 1.0, 0.1755], ["C", 0.6667, 0.3333, 0.1755], ["C", 0.8333, 0.6667, 0.1755], ["C", 0.8333, 0.1667, 0.1755], ["Si", 1.0, 0.5, 0.2162], ["Si", 0.1667, 0.8333, 0.2162], ["Si", 0.0, 0.0, 0.2162], ["Si", 0.1667, 0.3333, 0.2162], ["Si", 0.3333, 0.6667, 0.2162], ["Si", 0.3333, 0.1667, 0.2162], ["Si", 0.5, 0.5, 0.2162], ["Si", 0.6667, 0.8333, 0.2162], ["Si", 0.5, 1.0, 0.2162], ["Si", 0.6667, 0.3333, 0.2162], ["Si", 0.8333, 0.6667, 0.2162], ["Si", 0.8333, 0.1667, 0.2162], ["C", 0.1667, 0.6667, 0.2297], ["C", 0.3333, 0.0, 0.2297], ["C", 0.1667, 0.1667, 0.2297], ["C", 0.3333, 0.5, 0.2297], ["C", 0.5, 0.8333, 0.2297], ["C", 0.5, 0.3333, 0.2297], ["C", 0.6667, 0.6667, 0.2297], ["C", 0.8333, 0.0, 0.2297], ["C", 0.6667, 0.1667, 0.2297], ["C", 0.8333, 0.5, 0.2297], ["C", 0.0, 0.8333, 0.2297], ["C", 0.0, 0.3333, 0.2297], ["H", 0.1667, 0.6667, 0.2527], ["H", 0.3333, 0.0, 0.2527], ["H", 0.1667, 0.1667, 0.2527], ["H", 0.3333, 0.5, 0.2527], ["H", 0.5, 0.8333, 0.2527], ["H", 0.5, 0.3333, 0.2527], ["H", 0.6667, 0.6667, 0.2527], ["H", 0.8333, 0.0, 0.2527], ["H", 0.6667, 0.1667, 0.2527], ["H", 0.8333, 0.5, 0.2527], ["H", 0.0, 0.8333, 0.2527], ["H", 0.0, 0.3333, 0.2527], ["In", 0.0636, 0.0816, 0.8816], ["O", 0.8302, 0.8413, 0.6777], ["O", 0.8182, 0.3344, 0.6735], ["In", 0.0451, 0.4661, 0.7639], ["In", 0.2605, 0.3062, 0.7733], ["In", 0.9462, 0.2216, 0.8236], ["In", 0.6465, 0.2138, 0.8799], ["O", 0.7615, 0.0681, 0.7986], ["O", 0.9568, 0.6931, 0.9102], ["O", 0.5341, 0.1644, 0.8408], ["In", 0.6085, 0.3221, 0.7804], ["O", 0.8959, 0.9802, 0.9153], ["O", 0.0657, 0.2786, 0.9004], ["O", 0.3337, 0.8641, 0.9013], ["In", 0.7955, 0.4949, 0.6486], ["O", 0.1649, 0.8469, 0.9629], ["O", 0.2732, 0.242, 0.8661], ["In", 0.9032, 0.768, 0.7526], ["O", 0.9917, 0.1743, 0.677], ["O", 0.4918, 0.6998, 0.7957], ["In", 0.2746, 0.0026, 0.7626], ["In", 0.0971, 0.1009, 0.7043], ["O", 0.9861, 0.9898, 0.6241], ["In", 0.0067, 0.1708, 0.9403], ["O", 0.6633, 0.3401, 0.9641], ["O", 0.826, 0.4223, 0.7876], ["In", 0.6683, 0.9781, 0.9346], ["In", 0.8351, 0.5025, 0.9409], ["O", 0.1473, 0.4223, 0.8415], ["O", 0.0155, 0.0172, 0.9675], ["In", 0.5634, 0.0198, 0.8135], ["O", 0.4508, 0.5847, 0.6698], ["O", 0.284, 0.1787, 0.7383], ["In", 0.2094, 0.5185, 0.9375], ["O", 0.4876, 0.9945, 0.6239], ["In", 0.8204, 0.4296, 0.7135], ["O", 0.3682, 0.4573, 0.9193], ["O", 0.1657, 0.3387, 0.9651], ["O", 0.9048, 0.3117, 0.7355], ["O", 0.9774, 0.6199, 0.7356], ["O", 0.1975, 0.5731, 0.8954], ["In", 0.4778, 0.8265, 0.8779], ["In", 0.1427, 0.8055, 0.8818], ["O", 0.3137, 0.6504, 0.6221], ["O", 0.6989, 0.5177, 0.8418], ["O", 0.6502, 0.0351, 0.8925], ["O", 0.8327, 0.282, 0.8502], ["In", 0.5927, 0.6024, 0.8187], ["O", 0.1449, 0.939, 0.8482], ["O", 0.0108, 0.4997, 0.9623], ["O", 0.6359, 0.9722, 0.6727], ["O", 0.2972, 0.8764, 0.7313], ["O", 0.5036, 0.4861, 0.9683], ["In", 0.9195, 0.5943, 0.8149], ["In", 0.2949, 0.439, 0.8771], ["O", 0.6938, 0.6787, 0.7387], ["In", 0.3022, 0.5119, 0.706], ["O", 0.1566, 0.9852, 0.9093], ["O", 0.3403, 0.1651, 0.964], ["O", 0.9779, 0.4873, 0.6245], ["In", 0.4939, 0.9415, 0.7087], ["In", 0.3343, 0.141, 0.8372], ["In", 0.318, 0.9985, 0.6517], ["O", 0.8182, 0.3995, 0.9006], ["O", 0.1221, 0.6085, 0.7978], ["In", 0.471, 0.7776, 0.6493], ["O", 0.1638, 0.3389, 0.6249], ["In", 0.5647, 0.6436, 0.9386], ["O", 0.5226, 0.5039, 0.6211], ["In", 0.2965, 0.6306, 0.8214], ["In", 0.6524, 0.158, 0.6511], ["O", 0.9538, 0.0466, 0.8421], ["In", 0.3427, 0.0004, 0.9348], ["In", 0.831, 0.0019, 0.652], ["O", 0.0428, 0.2668, 0.7827], ["O", 0.3334, 0.8286, 0.6746], ["In", 0.9846, 0.8252, 0.6511], ["O", 0.6548, 0.3189, 0.6231], ["O", 0.2199, 0.1258, 0.7991], ["O", 0.129, 0.5184, 0.6897], ["O", 0.1492, 0.9617, 0.6816], ["O", 0.5056, 0.9948, 0.9623], ["O", 0.3585, 0.6682, 0.9645], ["O", 0.4759, 0.7221, 0.7154], ["In", 0.8511, 0.1151, 0.7552], ["O", 0.4833, 0.187, 0.9091], ["O", 0.6487, 0.4696, 0.6857], ["In", 0.4739, 0.3354, 0.9351], ["O", 0.8413, 0.6765, 0.9653], ["O", 0.9509, 0.6481, 0.677], ["O", 0.4874, 0.1283, 0.6823], ["O", 0.4038, 0.8477, 0.8373], ["O", 0.8219, 0.7315, 0.8009], ["O", 0.6793, 0.8322, 0.9654], ["In", 0.6489, 0.6666, 0.6936], ["In", 0.0231, 0.3678, 0.6557], ["O", 0.255, 0.4723, 0.7498], ["O", 0.4514, 0.6175, 0.8519], ["O", 0.8299, 0.1681, 0.6247], ["O", 0.4767, 0.4073, 0.7931], ["O", 0.4718, 0.0964, 0.7839], ["O", 0.8315, 0.6676, 0.6225], ["O", 0.6236, 0.3226, 0.7364], ["O", 0.9961, 0.6204, 0.8568], ["O", 0.5719, 0.7827, 0.9104], ["O", 0.6363, 0.9755, 0.7435], ["In", 0.0153, 0.9391, 0.8135], ["O", 0.8273, 0.1539, 0.9629], ["In", 0.3544, 0.3751, 0.6459], ["In", 0.5634, 0.7599, 0.7554], ["In", 0.9841, 0.8584, 0.9385], ["O", 0.3338, 0.1748, 0.6253], ["O", 0.0797, 0.8488, 0.7797], ["In", 0.7891, 0.571, 0.881], ["In", 0.4667, 0.2818, 0.7068], ["In", 0.0017, 0.4259, 0.8759], ["O", 0.9585, 0.9978, 0.7406], ["In", 0.1421, 0.7255, 0.7005], ["O", 0.2978, 0.3096, 0.6891], ["O", 0.6601, 0.5296, 0.9177], ["O", 0.1588, 0.8437, 0.6239], ["O", 0.6612, 0.8408, 0.6235]]}, "definitions": "The barrier for holes is the channel's valence edge less the insulator's, and that for electrons is the insulator's conduction edge less the channel's. By our own rule, the glass's valence edge passes over one filled level for every 20 anions, which in oxides usually puts it 0.2 to 0.7 eV under the highest, and with nitrogen can put it further. Its conduction edge passes over up to as many empty levels that are spread over fewer than ten atoms.", "notes_on_the_results": {"known_limit": "Against 12 measured cases on GaN and SiC, ten of this method's conduction edges were within about 0.8 eV, as often high as low. MgO's was about 3 eV too low, and that of an oxide of Al and Ti 1.5 eV too high. So a change in the barrier for electrons between insulators was no better than predicting none. "}, "run_times": ["r²SCAN and HSE06 on the channel's crystal (8 atoms): 8 s on 16 vCPUs (Intel Xeon).", "melt, quench and vibrations of the glass with PET-MAD, 6 runs (115 atoms): 1,498 to 3,510 s each on 4 vCPUs (AMD EPYC, Intel Xeon).", "r²SCAN relaxation of the glass in the DFT code, 6 runs (115 atoms): 99 to 531 s each on 16 vCPUs (AMD EPYC, Intel Xeon).", "levels of the glass in the DFT code, once with HSE06 and twice with dielectric-dependent PBE0, 6 runs (115 atoms): 359 to 813 s each on 16 vCPUs (AMD EPYC, Intel Xeon).", "melt and quench of the insulator on the channel with PET-MAD, 10 runs (290 atoms): 817 to 3,696 s each on 16 vCPUs (AMD EPYC, Intel Xeon).", "r²SCAN relaxation of the stack in the DFT code, 10 runs (386 atoms): 225 to 794 s each on 16 vCPUs (AMD EPYC, Intel Xeon)."]}